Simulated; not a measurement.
{"formula": "LaCu", "space_group": "Cmcm", "property": "plasma frequency and Fermi velocity", "method": {"name": "r²SCAN", "program": "The DFT code and BoltzTraP2 26.3.1", "known_error": "In our tests on 28 metals, its plasma frequencies missed the measured ones by 13% in the median and were mostly too high, most of all in the magnets Fe and FeSn, at 1.7 and 2.6 times the measured."}, "notes": ["BoltzTraP2 interpolated the bands from 2299 irreducible k-points. The sums over the Fermi surface are at 300 K, without spin–orbit coupling. The plasma frequency is Drude's, unscreened. All electrons are taken to have one mean free path λ, which isn't calculated. Correlations that make electrons heavier are left out.", "These are the figures of the magnetic order that is given, and can change much with that order."], "caution": "The crystal's structure or ground state is in some doubt; see the notes after the results.", "structure": {"cell": {"a": 4.049, "b": 10.748, "c": 4.59}, "sites": [["La", "4c", 0, 0.1412, 0.25], ["Cu", "4c", 0, 0.4386, 0.25]], "relaxed_in": "r²SCAN", "starting_structure": "a calculated one from the Alexandria database"}, "values": {"plasma_frequency_eV": 3.5, "rms_fermi_velocity_1e5_m_per_s": 3.97, "resistivity_times_mean_free_path_1e-16_ohm_m2": 17.1, "lowest_plasma_frequency_eV": 3.01, "highest_plasma_frequency_eV": 3.74, "resistivity_times_mean_free_path_along_best_axis_1e-16_ohm_m2": 15.1, "resistivity_times_mean_free_path_along_worst_axis_1e-16_ohm_m2": 22.3, "spin_polarisation_of_current_percent": 1}, "ground_state": {"method": "r²SCAN", "program": "dft", "energy_above_hull_meV_per_atom": 14, "magnetic_order": "ferromagnetic", "kind_of_order_is_decided_in_this_method": false}, "notes_on_the_results": {"notes": ["The plasma frequency is 3.74 eV along a, 3.71 along c and 3.01 along b, with a root mean square of 3.50.", "The resistivity times λ is 15.1 × 10⁻¹⁶ Ω m² along c, 15.6 along a and 22.3 along b, with a harmonic mean of 17.1.", "The mean plasma frequency is 2.49 eV for the majority spin and 2.47 eV for the minority spin, which add in squares. In these sums the two spins have 0.39 and 0.36 states per eV and atom, with root-mean-square velocities of 3.90 and 4.04 × 10⁵ m/s. With one relaxation time, the current's spin polarisation is 1%, in favour of the majority spin.", "The remaining notes are on the crystal's structure and ground state.", "The crystal lies 14 meV per atom above another structure of this formula, one from the Materials Project in space group Pnma.", "The magnetic order is undecided, since the lowest states are too close to rank with confidence. DFT often gives a metal weak moments that the real one lacks, so this one's may not be real."]}, "run_times": {"this_property": ["r²SCAN single point with band energies, 9 runs (4 atoms, 2,112 k-points, spin-polarised): from 27 s (bands at 136 k-points) to 53 s (bands at 910 k-points) on 16 vCPUs, summing to 5.1 min.", "BoltzTraP2, band interpolation and Boltzmann transport, 4 runs (4 atoms, 8 bands): from 5 s (136 irreducible k-points) to 28 s (2,299 irreducible k-points) on 4 vCPUs (Intel Xeon), summing to 46 s.", "Together these used 84 vCPU-minutes."]}}